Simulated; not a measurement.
{"formula": "Mn3RhAl4", "space_group": "P2/m", "property": "magnetic moments under pressure", "method": {"name": "r²SCAN, from cells of slightly less and more volume with the shape and atoms relaxed, at 0 K", "program": "dft", "known_error": "In our tests of r²SCAN on three strongly magnetic metals, the net moment's fall with pressure was within 12% of the measured one in two of them, but three times too small in YFe₂, and in 29 crystals whose d ln m/d ln V was 1 or more, another meta-GGA found no magnetic order in half, and typically differed by a factor of two in the rest."}, "notes": ["r²SCAN can give V, Cr or Mn moments that are too large, or that the real metal lacks, and may then make it far too soft. In one test, on ten metals in which a third or more of the atoms were of those elements and had at least 1 μB, three bulk moduli were 24 to 43% below the measured ones, and the rest within 18%.", "The remaining notes are on the crystal's structure and ground state.", "r²SCAN can give a metal moments that are too large, or that the real one lacks, and can choose the wrong order.", "r²SCAN's large moments on Mn made several metals' volumes over 5% too large in our tests."], "caution": "The crystal's structure or ground state is in some doubt; see the notes after the results.", "values": {"log_moment_slope_with_log_volume": 1.35, "hydrostatic_bulk_modulus_GPa": 106}, "structure": {"cell": {"a": 4.385, "b": 2.874, "c": 8.743, "beta": 97.23}, "sites": [["Mn", "1a", 0, 0, 0], ["Mn", "2m", 0.4533, 0, 0.2453], ["Rh", "1c", 0, 0, 0.5], ["Al", "1e", 0.5, 0.5, 0], ["Al", "1h", 0.5, 0.5, 0.5], ["Al", "2n", 0.0414, 0.5, 0.743]], "relaxed_in": "r²SCAN", "starting_structure": "a calculated one from the Alexandria database"}, "ground_state": {"method": "r²SCAN", "program": "dft", "energy_above_hull_meV_per_atom": 44, "magnetic_order": "antiferromagnetic"}, "notes_on_the_results": {"notes": ["With 2% less and more volume (steps of 0.02 in ln V), and the shape and atoms relaxed, in the same magnetic order, the pressure changes by +2.16 and −2.07 GPa, which is a bulk modulus of 106 GPa. Each 1% of volume changes a by 0.40%, b by 0.24% and c by 0.41%, and the angles too.", "The integral of the spin density's size, which is 1.31 μB per atom, changes by −2.83% when squeezed and by +2.55% when stretched, so d ln m/d ln V is 1.35.", "The remaining notes are on the crystal's structure and ground state.", "The crystal's relaxation began in space group Pmmm with 8 atoms in the primitive cell, and didn't keep that symmetry.", "Against the structure on which the magnetic orders were first compared, the lowest one's relaxation strains the crystal by up to 6.7% and shifts atoms by up to 0.20 Å."]}, "run_times": {"this_property": ["r²SCAN relaxation in a fixed cell, 9 runs (16 atoms, 420 k-points, spin-polarised): from 20 s to 46 s (both of those: 3 steps) on 16 vCPUs (AMD EPYC), summing to 4.4 min."]}}